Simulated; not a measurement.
{"formula": "BaPtZn2Ga", "space_group": "Imm2", "property": "plasma frequency and Fermi velocity", "method": {"name": "r²SCAN", "program": "The DFT code and BoltzTraP2 26.3.1", "known_error": "In our tests on 28 metals, its plasma frequencies missed the measured ones by 13% in the median and were mostly too high, most of all in the magnets Fe and FeSn, at 1.7 and 2.6 times the measured."}, "notes": ["BoltzTraP2 interpolated the bands from 322 irreducible k-points. The sums over the Fermi surface are at 300 K, without spin–orbit coupling. The plasma frequency is Drude's, unscreened. All electrons are taken to have one mean free path λ, which isn't calculated. Correlations that make electrons heavier are left out."], "values": {"plasma_frequency_eV": 4.69, "rms_fermi_velocity_1e5_m_per_s": 6.51, "resistivity_times_mean_free_path_1e-16_ohm_m2": 15.5, "lowest_plasma_frequency_eV": 3.28, "highest_plasma_frequency_eV": 5.71, "resistivity_times_mean_free_path_along_best_axis_1e-16_ohm_m2": 10.6, "resistivity_times_mean_free_path_along_worst_axis_1e-16_ohm_m2": 33.3}, "structure": {"cell": {"a": 4.407, "b": 4.544, "c": 10.742}, "sites": [["Ba", "2a", 0, 0, 0], ["Pt", "2a", 0, 0, 0.3738], ["Zn", "2a", 0, 0, 0.6171], ["Zn", "2b", 0, 0.5, 0.2547], ["Ga", "2b", 0, 0.5, 0.7541]], "relaxed_in": "r²SCAN", "starting_structure": "a calculated one from the Alexandria database"}, "ground_state": {"method": "r²SCAN", "program": "dft", "energy_above_hull_meV_per_atom": 80, "magnetic_order": "none"}, "notes_on_the_results": {"notes": ["The plasma frequency is 5.71 eV along a, 4.77 along b and 3.28 along c, with a root mean square of 4.69. On their own k-mesh, these sums have 0.43 states per eV and atom at the Fermi level.", "The resistivity times λ is 10.6 × 10⁻¹⁶ Ω m² along a, 14.6 along b and 33.3 along c, with a harmonic mean of 15.5."]}, "run_times": {"this_property": ["r²SCAN single point with band energies, 3 runs (5 atoms, 400 k-points): from 25 s (bands at 152 k-points) to 41 s (bands at 322 k-points) on 4 vCPUs (AMD EPYC), summing to 99 s.", "BoltzTraP2, band interpolation and Boltzmann transport, 2 runs (5 atoms, 5 bands): 11 s (322 irreducible k-points) and 12 s (152 irreducible k-points) on 4 vCPUs (AMD EPYC).", "Together these used 8.1 vCPU-minutes."]}}